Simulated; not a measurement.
{"formula": "C13H13NO2S", "space_group": "P2_1", "property": "orbital make-up of the electronic states", "method": {"name": "r²SCAN+rVV10, with Löwdin's projections of the states", "program": "our DFT code", "known_error": "In our tests on 61 crystals, our DFT code and VASP agreed within 0.05 eV on a centre and 1 point on a share nine times in ten, but another choice of orbitals often changes a share by 10 to 60% of itself, and typically moves a centre by 0.1 eV, or by 0.3 for an early metal's d and 0.7 for a metal's p."}, "notes": ["Our DFT code projects the states on free atoms' orbitals, made orthogonal by Löwdin's method, and our own script averages over energy, so counts and shares are approximate.", "A shell's centre is the mean energy of the middle 80% of its filled states, over all its element's atoms, and its marks are the means around their 10% and 90% points. Its count includes its share of the bonds, so a formally empty shell has one too.", "What a shell has below the lowest energy that is counted, as in the 2s bands of N, O and F, is left out, so its count can be short.", "Energies are from the valence-band top, and states are counted down to −12 eV. A shell may have gaps between its marks, so its centre is a mean and needn't be a level. Weight in a distant band can pull a mark far out, and the centre too.", "The shares of the highest filled and the lowest empty state are means over any states that are degenerate with them. Those within 0.3 eV can differ, since a flatter band nearby can outweigh that state.", "The rest of the states lies in shells that aren't named, such as most elements' outer s, or in no orbital, as between the atoms.", "The remaining notes are on the crystal's structure and ground state.", "In a crystal of molecules, the gap in r²SCAN+rVV10 was typically 35 to 45% narrower than by G₀W₀ in our tests."], "values": {"filled_shells": {"C 2p": {"electrons_per_atom": 2.8, "centre_eV": -5.24, "lower_mark_eV": -9.3, "upper_mark_eV": -1.1}, "H 1s": {"electrons_per_atom": 0.7, "centre_eV": -6.09, "lower_mark_eV": -9.7, "upper_mark_eV": -3.0}, "O 2p": {"electrons_per_atom": 4.4, "centre_eV": -4.9, "lower_mark_eV": -8.8, "upper_mark_eV": -1.3}, "N 2p": {"electrons_per_atom": 3.5, "centre_eV": -4.05, "lower_mark_eV": -8.3, "upper_mark_eV": -1.3}, "S 3p": {"electrons_per_atom": 3.8, "centre_eV": -3.39, "lower_mark_eV": -7.4, "upper_mark_eV": -1.1}}, "shares_within_0.3_eV_of_the_valence_band_top_percent": {"C 2p": 59, "O 2p": 32, "N 2p": 5, "H 1s": 3, "the rest": 2}, "shares_within_0.3_eV_of_the_conduction_band_bottom_percent": {"C 2p": 68, "N 2p": 22, "O 2p": 3, "H 1s": 3, "the rest": 4}, "shares_of_the_highest_filled_state_percent": {"C 2p": 60, "O 2p": 31, "N 2p": 5, "H 1s": 3, "the rest": 1}, "shares_of_the_lowest_empty_state_percent": {"C 2p": 67, "N 2p": 21, "O 2p": 5, "H 1s": 2, "the rest": 5}}, "structure": {"cell": {"a": 5.416, "b": 7.932, "c": 13.321, "beta": 98.15}, "sites": [["C", "2a", -0.0116, 0, 0.4832], ["C", "2a", 0.0344, 0.5727, 0.951], ["C", "2a", 0.1017, 0.9374, 0.4031], ["C", "2a", 0.0979, 0.9765, 0.5824], ["C", "2a", 0.1995, 0.6696, 0.9074], ["C", "2a", 0.3245, 0.8896, 0.6049], ["C", "2a", 0.3317, 0.8521, 0.4248], ["C", "2a", 0.3556, 0.7042, 0.0781], ["C", "2a", 0.3827, 0.7451, 0.9803], ["C", "2a", 0.3821, 0.2591, 0.2708], ["C", "2a", 0.4408, 0.8283, 0.5261], ["C", "2a", 0.459, 0.7915, 0.3437], ["C", "2a", 0.4845, 0.2586, 0.827], ["H", "2a", 0.0096, 0.0257, 0.6446], ["H", "2a", 0.1241, 0.0018, 0.0849], ["H", "2a", 0.1057, 0.9078, 0.2626], ["H", "2a", 0.1867, 0.5669, 0.5336], ["H", "2a", 0.1879, 0.6874, 0.8263], ["H", "2a", 0.2158, 0.3003, 0.3019], ["H", "2a", 0.3409, 0.2563, 0.1886], ["H", "2a", 0.3713, 0.3653, 0.8461], ["H", "2a", 0.3549, 0.1581, 0.7973], ["H", "2a", 0.3607, 0.2297, 0.6348], ["H", "2a", 0.3835, 0.2612, 0.4598], ["H", "2a", 0.4362, 0.1334, 0.2995], ["H", "2a", 0.5292, 0.8285, 0.9626], ["O", "2a", 0.0104, 0.4597, 0.6925], ["O", "2a", 0.4158, 0.8739, 0.7051], ["N", "2a", 0.3676, 0.8129, 0.2502], ["S", "2a", 0.1021, 0.5737, 0.0806]], "relaxed_in": "r²SCAN+rVV10", "starting_structure": "a measured one from the Crystallography Open Database"}, "ground_state": {"method": "r²SCAN+rVV10", "program": "our DFT code", "energy_above_hull_meV_per_atom": 223, "magnetic_order": "none"}, "notes_on_the_results": {"notes": ["The remaining notes are on the crystal's structure and ground state.", "Its volume ends 8% smaller than in the measured structure from which it began. The calculation leaves out thermal and zero-point expansion."]}, "run_times": {"this_property": ["Our DFT code, r²SCAN+rVV10 single point with density of states (60 atoms, 60 k-points, 385-point k-mesh for the density of states): 1.7 min on 16 vCPUs (AMD EPYC)."]}}